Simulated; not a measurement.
{"formula": "CuCl2", "space_group": "C2/m", "property": "relaxed structure and ground state", "method": {"name": "B3LYP", "program": "dft", "in_general": "The crystal is relaxed with density functional theory in a plane-wave PAW code, using B3LYP, a hybrid functional that was fitted to molecules, with a fifth of exact exchange, with spin. DFT starts from a learned potential's guess (PET-MAD or PET-OMat) where that lies near the starting structure, and from the starting structure too where the guess goes far. A few collinear magnetic orders are tried wherever a moment survives, and the relaxation keeps the starting symmetry unless such an order lowers it. All this is at 0 K, for perfectly ordered crystals, without zero-point energy, spin–orbit coupling, a Hubbard U or long-range dispersion forces. Here r²SCAN relaxes each crystal first and searches its magnetic orders. B3LYP then relaxes it again on a coarser k-mesh, and its energy is corrected to the usual mesh by the change that r²SCAN shows between the two. In HSE06, where we tested it, that leaves an error of about 2 meV per atom in an insulator, and up to 20 in a metal. Where both functionals give a crystal no moments and a gap of over 0.15 eV, and r²SCAN shows that the coarser mesh displaces its structure, that is corrected in the same way."}, "caution": "Some of these results are doubtful; see the notes after them.", "structure": {"cell": {"a": 8.468, "b": 3.334, "c": 10.668, "beta": 114.59}, "sites": [["Cu", "2a", 0, 0, 0], ["Cl", "4i", 0.3316, 0, 0.8611]], "relaxed_in": "B3LYP", "starting_structure": "a measured one from the Crystallography Open Database", "before_relaxation": {"space_group": "C2/m", "cell": {"a": 6.904, "b": 3.299, "c": 6.635, "beta": 119.5}, "sites": [["Cu", "2a", 0, 0, 0], ["Cl", "4i", 0.2754, 0, 0.7706]]}}, "values": {"volume_Å3_per_atom": 45.65, "density_g_per_cm3": 1.63, "formation_energy_eV_per_atom": -0.74, "band_gap_eV": 3.07, "least_direct_gap_eV": 3.07, "magnetic_order": "antiferromagnetic", "net_spin_moment_μB_per_formula_unit": 0.0, "largest_atomic_spin_moment_μB": 0.6}, "measured": ["The calculation began from the structure of COD 9001506 (Burns and Hawthorne, American Mineralogist 78, 187, 1993)."], "notes_on_the_results": {"notes": ["Relaxed CuCl₂: space group C2/m, 3 atoms in the primitive cell, 45.65 Å³ per atom, 1.63 g/cm³", "Neighbours: Cu has 4 Cl at 2.29 Å [CuCl₄ square, angles 87 to 93°]. Cl has 2 Cu at 2.29 Å (93° apart). The shortest Cu–Cu distance is 3.33 Å.", "The strongest bonds, judged by their lengths, form chains, and the shortest contact between those is Cu–Cl at 3.68 Å.", "Formation energy: −0.740 eV per atom, from fcc Cu (space group Fm-3m) and Cl₂ molecules.", "Magnetism: antiferromagnetic, with no net moment. Spins are opposed in half of the Cu–Cu pairs at 3.33 Å and in 1/4 at 4.55 Å. The moments within atomic spheres, whose radii are about 0.4 of each atom's shortest bond and so grow with it, are Cu ±0.60; Cl ±0.16 and 0.00 μB. r²SCAN searched the magnetic orders from ten collinear starts, and its best with opposed spins was then relaxed in B3LYP, as were parallel spins. In B3LYP it lies 4.3 meV per Cu below them, give or take 12 on these k-meshes, which is too little to rank them. So that difference isn't given as the energy between orders. In r²SCAN itself, the best order with opposed spins lies 10.6 meV per Cu below parallel spins.", "This order strains the crystal by up to 0.5% and shifts atoms by up to 0.01 Å, which is averaged out in the structure above.", "r²SCAN had relaxed the crystal to 22.87 Å³ per atom.", "Band gap (B3LYP): 3.07 eV, direct. That is in the zone of the magnetic cell, which is 4 times as large as the crystal's primitive cell and folds its bands. On this structure r²SCAN's gap is 1.36 eV, and direct."], "on_the_method": {"caveats": ["Its layers, chains or molecules are all but unbound in this functional, so its volume probably depends on where the relaxation stopped."]}}, "run_times": {"this_calculation": ["r²SCAN single point, 14 runs: from 4 s (3 atoms, 192 k-points, light settings) to 14 s (6 atoms, 96 k-points, spin-polarised, light settings) on 4 vCPUs, summing to 1.9 min.", "r²SCAN single point, 4 runs (12 atoms, spin-polarised): from 4 s to 17 s (both of those: 48 k-points, light settings) on 16 vCPUs, summing to 37 s.", "r²SCAN relaxation (3 atoms, 324 k-points, spin-polarised, 8 steps): 22 s on 4 vCPUs (Intel Xeon).", "r²SCAN relaxation, 4 runs (spin-polarised): from 6 s (3 atoms, 576 k-points, 2 steps) to 20 s (12 atoms, 200 k-points, 5 steps) on 16 vCPUs (AMD EPYC), summing to 43 s.", "B3LYP single point, 2 runs (spin-polarised): 10 s (3 atoms, 128 k-points) and 33 s (12 atoms, 32 k-points) on 16 vCPUs (AMD EPYC).", "PBEsol+U single point, 4 runs (spin-polarised): from 3 s (3 atoms, 50 k-points) to 7 s (12 atoms, 12 k-points) on 4 vCPUs, summing to 18 s.", "PBEsol+U search for the lowest filling of the orbitals, 2 runs (spin-polarised, light settings): 3 s (3 atoms, 50 k-points) and 7 s (12 atoms, 12 k-points) on 4 vCPUs.", "B3LYP single point, 2 runs (spin-polarised): 35 s (3 atoms, 128 k-points) and 3.3 min (12 atoms, 32 k-points) on 16 vCPUs (Intel Xeon).", "B3LYP relaxation, 4 runs (spin-polarised): from 15 s (3 atoms, 54 k-points, 2 steps) to 10 min (3 atoms, 128 k-points, 22 steps) on 16 vCPUs, summing to 21 min.", "r²SCAN single point with band energies, 2 runs (12 atoms, 90 k-points, spin-polarised): 27 s (bands at 108 k-points) and 61 s (bands at 60 k-points) on 16 vCPUs.", "B3LYP single point with band energies (12 atoms, 20 k-points, bands at 3 k-points, spin-polarised): 47 s on 32 vCPUs (AMD EPYC).", "Together these used 8.2 vCPU-hours."]}}